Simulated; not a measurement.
{"formula": "Sc2MgRh3", "space_group": "P4/mmm", "property": "electron–phonon coupling and superconductivity", "method": {"name": "Harmonic phonons and their coupling to the electrons by linear response in r²SCAN, without spin–orbit coupling, and then the isotropic Eliashberg equations, with an assumed μ* of 0.13, the conventional value (arXiv:cond-mat/9604124), which we take at the phonons' root mean square energy", "program": "dft", "known_error": "In our tests on 39 superconductors it gave 0.3 to 5.5 times the measured transition temperature, and typically 1.3 times, on 20 its λ was typically 1.5 times the value inferred from experiment, and a few metals that hardly superconduct, or don't, got transitions of up to 12 K."}, "notes": ["The mesh of phonons stands for a supercell 13 Å wide. The electrons' smearing of 0.4 eV, with which the phonons were calculated, can hide a weak charge-density wave. For the sums over the Fermi surface, the phonons and their coupling were interpolated onto a much denser mesh.", "With an eighth of the points on the mesh for the Fermi surface, λ comes out within 1%. The full mesh's density of states is within 3% of the converged one. The phonons' own mesh wasn't refined. At q = (0, 0, 0.5), q = (0.5, 0, 0.5) and q = (0.5, 0.5, 0.5) in the reciprocal axes of the cell that is given, where a distortion would double the primitive cell, the phonons are merely interpolated, so an instability there could be missed.", "A transition temperature of zero means that none was found down to 0.1 K."], "values": {"electron_phonon_coupling_lambda": 0.11, "lambda_by_the_element_that_moves": {"Sc": 0.04, "Mg": 0.01, "Rh": 0.06}, "three_lowest_branches_share_of_lambda_percent": 28, "most_strongly_coupled_share_of_the_zone_that_gives_half_of_lambda_percent": 32, "superconducting_temperature_K": 0.0, "superconducting_temperature_at_other_mu_star_K": {"0.10": 0, "0.16": 0}, "superconducting_temperature_anisotropic_K": 0.0, "sommerfeld_coefficient_with_phonon_enhancement_mJ_per_K2_per_mol_of_formula_units": 4.9, "states_of_both_spins_at_fermi_level_per_eV_per_atom": 0.31, "plasma_energy_eV": 4.9, "root_mean_square_fermi_speed_1e6_m_per_s": 0.69, "coupling_weighted_logarithmic_mean_phonon_energy_meV": 19, "coupling_weighted_root_mean_square_phonon_energy_meV": 23, "lambda_times_mean_square_phonon_energy_meV2": 60, "phonon_energy_below_which_half_of_lambda_lies_meV": 18, "highest_phonon_energy_meV": 43}, "structure": {"cell": {"a": 3.182, "c": 9.436}, "sites": [["Sc", "2g", 0, 0, 0.3268], ["Mg", "1a", 0, 0, 0], ["Rh", "1d", 0.5, 0.5, 0.5], ["Rh", "2h", 0.5, 0.5, 0.165]], "relaxed_in": "r²SCAN", "starting_structure": "a calculated one from the Open Quantum Materials Database"}, "ground_state": {"method": "r²SCAN", "program": "dft", "energy_above_hull_meV_per_atom": 13, "magnetic_order": "none"}, "notes_on_the_results": {"notes": ["The remaining notes are on the crystal's structure and ground state.", "The crystal lies 13 meV per atom above another structure of this formula, one built by analogy with a form of Sc₂Rh₃Cd, in space group P-3m1."]}, "run_times": {"this_property": ["r²SCAN single point, 2 runs (6 atoms): 6 s (100 k-points) and 15 s (968 k-points) on 4 vCPUs (Intel Xeon).", "r²SCAN relaxation (6 atoms, 384 k-points, 4 steps): 15 s on 4 vCPUs (Intel Xeon).", "r²SCAN DFPT electron–phonon coupling with its ground state, Boltzmann resistivity and Eliashberg equations (6 atoms, 432 k-points, 16-point q-mesh, 8,192-point fine k- and q-mesh): 14 min on 60 vCPUs (Intel Xeon).", "Together these used 14 vCPU-hours."]}}